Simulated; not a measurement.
{"formula": "K3NbSe4", "space_group": "Pnma", "property": "spin–orbit splittings at the band edges", "method": {"name": "r²SCAN with spin–orbit coupling", "program": "dft", "known_error": "In our tests on 11 semiconductors with no atom heavier than tellurium, r²SCAN's split-off energies were typically 5% under the measured ones (in Carrier and Wei, arXiv:cond-mat/0403409), while its gaps are usually too narrow, and its spin splittings have had only one test against measurement (Sakano et al., arXiv:1205.3005)."}, "notes": ["The bands, and so the gap, were made self-consistent with spin–orbit coupling, with no atom moved.", "The crystal has an inversion, which with time reversal keeps every level twofold, so no band's spins are split.", "The remaining notes are on the crystal's structure and ground state.", "The gap in r²SCAN+rVV10 is typically 20 to 30% too narrow, by our tests."], "values": {"r²SCAN_gap_without_the_coupling_eV": 2.15, "r²SCAN_gap_with_the_coupling_eV": 2.13, "valence_top_at": "Γ", "conduction_bottom_at": "Γ", "valence_spin_splitting_meV": 0, "valence_spin_splitting_coefficient_α_eV_Å": 0, "conduction_spin_splitting_meV": 0, "conduction_spin_splitting_coefficient_α_eV_Å": 0}, "structure": {"cell": {"a": 9.597, "b": 11.005, "c": 9.659}, "sites": [["K", "4c", 0.1298, 0.25, 0.0886], ["K", "8d", 0.0562, 0.5457, 0.2923], ["Nb", "4c", 0.2122, 0.25, 0.5156], ["Se", "4c", 0.19, 0.25, 0.7624], ["Se", "4c", 0.4824, 0.25, 0.0848], ["Se", "8d", 0.1657, 0.5698, 0.9479]], "relaxed_in": "r²SCAN+rVV10", "starting_structure": "a calculated one from the Materials Project"}, "ground_state": {"method": "r²SCAN+rVV10", "program": "dft", "energy_above_hull_meV_per_atom": 0, "magnetic_order": "none"}, "notes_on_the_results": {"notes": ["Without the coupling, neither edge is a threefold level that lies clear of the other bands, so no split-off energy is given."]}, "run_times": {"this_property": ["r²SCAN single point (32 atoms, 8 k-points): 24 s on 4 vCPUs (AMD EPYC).", "r²SCAN single point (32 atoms, 36 k-points): 13 s on 16 vCPUs (AMD EPYC).", "r²SCAN single point with band energies (32 atoms, 8 k-points, bands at 46 k-points): 27 s on 16 vCPUs (AMD EPYC).", "r²SCAN single point with band energies (32 atoms, 8 k-points, bands at 4 k-points): 27 s on 4 vCPUs (AMD EPYC).", "r²SCAN+SOC single point with band energies (32 atoms, 8 k-points, with a search for the band edges over many further k-points): 49 s on 16 vCPUs (AMD EPYC).", "Together these used 27 vCPU-minutes."]}}